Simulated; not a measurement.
{"formula": "Hf3Ni2Ru", "space_group": "P4/mmm", "property": "Mössbauer parameters", "of": {"nucleus": "99Ru"}, "method": {"name": "r²SCAN", "program": "dft", "known_error": "In our tests its isomer shifts missed 11 measured ones by 0.06 mm/s on average, of a range of 1.9."}, "notes": ["The parameters are for atoms at rest. Velocities are for the γ ray of 89.4 keV. The coupling is eQVzz, for the excited level's tabulated quadrupole moment Q of +231 mb (Stone, IAEA, INDC(NDS)-0833, 2021).", "The isomer shift is against Ru metal, from the density at the nucleus by a straight line that is fitted to the measured shifts of 11 sites. Four of those are complex ions, which we calculated in salts of our own choice. We haven't compared this nucleus's calculated couplings with measured ones.", "Spin–orbit coupling is left out, which can move the gradients at and beside Hf. In our tests it moved some heavy elements' by next to nothing, and Bi's in Bi₂Se₃ by over half."], "structure": {"cell": {"a": 3.171, "c": 9.659}, "sites": [["Hf", "1a", 0, 0, 0], ["Hf", "2g", 0, 0, 0.3297], ["Ni", "2h", 0.5, 0.5, 0.1706], ["Ru", "1d", 0.5, 0.5, 0.5]], "relaxed_in": "r²SCAN", "starting_structure": "a calculated one from the Alexandria database"}, "values": {"sites": {"Ru": {"isomer_shift_mm_per_s": -0.02, "quadrupole_coupling_mm_per_s": 0.1, "Vzz_1e21_V_per_m2": 1.34, "asymmetry": 0, "Vzz_axis": "along c"}}}, "ground_state": {"method": "r²SCAN", "program": "dft", "energy_above_hull_meV_per_atom": 90, "magnetic_order": "none"}, "notes_on_the_results": {"notes": ["By Löwdin's projections, Ru's d orbitals hold 7.41 electrons, and dxy + dx²−y² − (dxz + dyz)/2 − dz² is −0.02, with z along the axis of Vzz. These counts move charge from anions to cations, so they compare only between sites with like neighbours, and to about 0.03 electron. A positive imbalance makes Vzz more positive, but uneven p orbitals, which aren't counted, often outweigh it."]}, "run_times": {"this_property": ["r²SCAN single point with electric field gradients (6 atoms, 3,888 k-points): 11 s on 16 vCPUs (AMD EPYC).", "r²SCAN single point with electric field gradients (6 atoms, 1,960 k-points): 33 s on 4 vCPUs (AMD EPYC).", "r²SCAN single point (6 atoms, 968 k-points): 18 s on 4 vCPUs (AMD EPYC).", "Together these used 6.3 vCPU-minutes."]}}